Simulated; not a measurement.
{"formula": "Na3BiMg2O6", "space_group": "C2/m", "property": "lattice thermal conductivity", "of": {"temperature_K": 300}, "method": {"name": "the phonons' Boltzmann equation with three-phonon, four-phonon and isotope scattering, and wave-like tunnelling between branches, on forces from r²SCAN", "program": "The DFT code, phono3py 4.13 and FourPhonon 1.3, with our own scripts for the force constants", "known_error": "In our test of r²SCAN near 300 K on 44 crystals that are bonded in three dimensions, it lay typically 13% above single crystals' measured values and 50% above polycrystals', and one in ten was off by a factor of 2."}, "notes": ["The crystal is taken as perfectly ordered, and any mixing of its elements on one kind of site, as in a solid solution, would usually lower the conductivity, and greatly if their masses differ widely.", "The conductivity is a mean over directions, for the perfect lattice as it is at 0 K, whether or not that survives to this temperature.", "The force constants were fitted to the forces in 118 randomly displaced supercells, with Born charges found by perturbation theory with r²SCAN.", "The strongest bonds set the cubic forces' share, which says little of a loosely held atom.", "The carriers' medians are weighted by the heat that each mode carries, and that of the free path needn't be the product of the other two. These medians follow whichever modes still carry the heat, so more scattering can raise them.", "Branches are counted from the lowest at each wavevector.", "The phonons' mesh has 810 wavevectors, and a listed mode's share of the heat is that of all its equivalent wavevectors together. The modes nearest Γ also stand for the longer waves that the mesh misses, so their shares, and those of the lowest frequencies, depend on the mesh.", "Tunnelling between branches is in the conductivity, and is left out of the shares of the heat and of the medians.", "An element's sites are numbered in the order in which the structure lists them.", "Wavevectors q are in the reciprocal axes of the conventional cell.", "The vibrations are calculated without spin–orbit coupling, which can shift them with such heavy atoms.", "The remaining notes are on the crystal's structure and ground state.", "The gap in r²SCAN is typically 20 to 30% too narrow, by our tests."], "values": {"conductivity_W_per_m_K": 6.1, "conductivity_by_axis_W_per_m_K": {"a": 7.1, "b": 6.5, "c": 4.8}, "principal_conductivities_W_per_m_K": [4.6, 6.5, 7.1], "isotopically_pure_conductivity_W_per_m_K": 6.1, "conductivity_in_100_nm_grains_W_per_m_K": 4.2, "conductivity_by_axis_within_one_100_nm_grain_W_per_m_K": {"a": 5.1, "b": 4.9, "c": 2.9}, "frequency_below_which_heat_is_carried_in_100_nm_grains_cm-1": {"50%": 95, "90%": 283}, "percent_of_heat_by_the_lowest_three_branches_in_100_nm_grains": 73, "lattice_thermal_diffusivity_mm2_per_s": 2.1, "isochoric_heat_capacity_MJ_per_m3_K": 2.91, "heat_carriers": {"median_free_path_nm": 29, "median_speed_km_per_s": 3.4, "median_lifetime_ps": 7.7, "percent_of_heat_capacity_that_carries_half_the_heat": 0.9}, "frequency_below_which_heat_is_carried_cm-1": {"50%": 80, "90%": 245}, "percent_of_heat_by_frequency_cm-1": {"0 to 50": 28, "50 to 100": 38, "100 to 150": 14, "150 to 200": 4, "200 to 250": 5, "250 to 300": 4, "300 to 350": 2, "over 350": 4}, "percent_of_heat_by_branch": {"1": 16, "2": 34, "3": 31, "4": 0, "5": 1, "6": 1, "7 to 36": 17}, "modes_that_carry_the_most_heat": [{"branch": 3, "at": "q = (0, 0, 1/9)", "equivalent_wavevectors": 2, "frequency_cm-1": 40, "speed_km_per_s": 5.7, "lifetime_ps": 61, "percent_of_heat": 4.3}, {"branch": 3, "at": "q = (1/9, 0, 0)", "equivalent_wavevectors": 2, "frequency_cm-1": 46, "speed_km_per_s": 6.4, "lifetime_ps": 33, "percent_of_heat": 3.1}, {"branch": 2, "at": "q = (0, 1/5, 1/9)", "equivalent_wavevectors": 4, "frequency_cm-1": 38, "speed_km_per_s": 3.8, "lifetime_ps": 50, "percent_of_heat": 2.8}, {"branch": 3, "at": "q = (0, 1/5, 0)", "equivalent_wavevectors": 2, "frequency_cm-1": 47, "speed_km_per_s": 6.4, "lifetime_ps": 24, "percent_of_heat": 2.4}, {"branch": 2, "at": "q = (1/9, 0, −1/9)", "equivalent_wavevectors": 2, "frequency_cm-1": 31, "speed_km_per_s": 3.8, "lifetime_ps": 70, "percent_of_heat": 2.3}, {"branch": 1, "at": "q = (1/9, 0, −1/9)", "equivalent_wavevectors": 2, "frequency_cm-1": 31, "speed_km_per_s": 3.9, "lifetime_ps": 56, "percent_of_heat": 2.0}, {"branch": 3, "at": "q = (1/9, 1/5, −1/9)", "equivalent_wavevectors": 4, "frequency_cm-1": 67, "speed_km_per_s": 5.9, "lifetime_ps": 14, "percent_of_heat": 1.9}, {"branch": 2, "at": "q = (1/9, 1/5, 0)", "equivalent_wavevectors": 4, "frequency_cm-1": 40, "speed_km_per_s": 3.8, "lifetime_ps": 27, "percent_of_heat": 1.6}], "heat_capacity_weighted_anharmonic_linewidth_percent_of_frequency": 1.5, "cubic_forces_at_classical_thermal_displacements_percent_of_harmonic": 16, "four_phonon_percent_of_heat_carrying_phonons_scattering": 6, "tunnelling_percent_of_conductivity": 5}, "structure": {"cell": {"a": 5.426, "b": 9.402, "c": 5.7, "beta": 108.42}, "sites": [["Na", "2a", 0, 0, 0], ["Na", "4g", 0, 0.3278, 0], ["Bi", "2d", 0, 0.5, 0.5], ["Mg", "4h", 0, 0.1664, 0.5], ["O", "4i", 0.2395, 0, 0.7088], ["O", "8j", 0.2346, 0.3348, 0.7085]], "relaxed_in": "r²SCAN", "starting_structure": "a calculated one from the Materials Cloud three-dimensional crystals database, as copied in the data set Massive Atomic Diversity"}, "ground_state": {"method": "r²SCAN", "program": "dft", "energy_above_hull_meV_per_atom": 0, "magnetic_order": "none"}, "notes_on_the_results": {"notes": ["The direction of the lowest principal value lies 2° from the normal to a and b.", "The conductivity would be 7% higher without four-phonon scattering, and unchanged in the relaxation-time approximation.", "Our own correction for the longest sound waves, which phono3py's mesh samples poorly, gives 12% of the conductivity.", "The grains' walls are taken to scatter every phonon. The conductivity in grains includes 0.31 W/(m K) of tunnelling, which was calculated again with the walls' scattering added to the modes' widths. The values by axis within one grain include tunnelling.", "Tunnelling isn't calculated again for the mean values without four-phonon scattering and with one isotope of each element, but is held at 0.31 W/(m K).", "By the fitted force constants, the lowest optical mode at Γ is 159 cm⁻¹, moving the atoms mostly along a, with 80% of its kinetic energy on Na (51% on Na2 and 29% on Na1) and 18% on Bi; and the lowest mode of the waves that double the cell, at q = (0, 0, 1/2), is 69 cm⁻¹, moving the atoms mostly along a, with 65% of its kinetic energy on Bi, 20% on O (13% on O2) and 14% on Mg. A mode can be low because its atoms are heavy, so these shares needn't show which atom is held most loosely.", "A separate calculation of its harmonic spectrum, by frozen waves, found no imaginary mode at its own wavevectors."]}, "run_times": {"this_property": ["Drawing of randomly displaced supercells: 2 s on 4 vCPUs (AMD EPYC).", "r²SCAN single point, 42 runs: from 7 s to 15 s (both of those: 60 atoms, 2×2×2 k-mesh) on 16 vCPUs (AMD EPYC), summing to 6.2 min.", "r²SCAN single point, 80 runs: from 9 s (36 atoms, 2×2×2 k-mesh) to 21 s (48 atoms, 2×2×2 k-mesh) on 4 vCPUs (AMD EPYC), summing to 21 min.", "r²SCAN DFPT permittivity and Born charges with their ground state (12 atoms, 5×5×5 k-mesh, further k-points of its own for the field's response): 15 s on 16 vCPUs (AMD EPYC).", "phono3py and FourPhonon, phonon Boltzmann transport with three-phonon scattering and randomly sampled four-phonon processes, after a fit of force constants to given forces (12 atoms, 810 three-phonon q-points): 7.8 min on 16 vCPUs (AMD EPYC).", "Together these used 5.2 vCPU-hours."]}}